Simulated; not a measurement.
{"formula": "FeF4", "space_group": "P2_1/c", "property": "band gap", "method": {"name": "HSE06, without phonons or spin–orbit coupling", "program": "dft", "known_error": "In our tests on 44 magnetic insulators of 3d metals, HSE06 missed the measured gap, mostly an edge of absorption, by 0.7 eV on average, and was usually too wide."}, "notes": ["Whether the gap is direct is judged in the zone of the magnetic cell, which is twice as large as the crystal's primitive cell and folds its bands.", "Excitations within a partly filled d shell can absorb light far below this gap.", "The remaining notes are on the crystal's structure and ground state.", "r²SCAN+U+rVV10 can choose the wrong magnetic order, or give one to a crystal that really has none."], "values": {"band_gap_eV": 3.17, "gap_type": "indirect", "least_direct_gap_eV": 3.35, "sizes_of_the_largest_moments_within_atomic_spheres_μB": {"Fe": 3.18}}, "structure": {"cell": {"a": 5.21, "b": 4.844, "c": 5.301, "beta": 117.88}, "sites": [["Fe", "2a", 0, 0, 0], ["F", "4e", 0.125, 0.1912, 0.3479], ["F", "4e", 0.3374, 0.644, 0.6275]], "relaxed_in": "r²SCAN+U+rVV10 (U = 2.5 eV on Fe)", "starting_structure": "a calculated one from the Open Quantum Materials Database"}, "ground_state": {"method": "r²SCAN+U+rVV10", "program": "dft", "energy_above_hull_meV_per_atom": 27, "band_gap_eV": 1.76, "magnetic_order": "antiferromagnetic"}, "run_times": {"this_property": ["HSE06 single point with band energies (20 atoms, 32 k-points, bands at 5 k-points, spin-polarised): 50 s on 16 vCPUs (AMD EPYC)."]}}